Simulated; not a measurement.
{"formula": "Cu2MgSiTeSe3", "space_group": "Cm", "property": "point defect", "of": {"defect": "Te vacancy"}, "method": {"name": "DD-RSH-CAM supercell at one k-point, with the atoms held where r²SCAN left them after a search in PBEsol, and corrected for its size", "program": "VASP 6.6.1, with our DFT code for the band gap and the permittivities, and pydefect 0.10.1 for the correction", "known_error": "Seven anion vacancies' levels were 0.2 eV from measured ones on average."}, "notes": ["Charges from +2 to 0 were calculated, in a supercell of 48 atoms whose images lie 10.7 Å apart. There, at one mean-value k-point, away from Γ, VASP relaxed seven defect structures with PBEsol, and then, with r²SCAN, the best at each charge that the defect held. A relaxation stops, often at its first step in the second functional, once it is predicted to gain under 4 meV more in the first or 8 meV in the second, and that gain is counted. One that runs out of steps may have up to 50 meV left. The size correction (after Kumagai and Oba) uses a static permittivity of 9.5 to 10.0 by axis.", "Only the nearest neighbours are listed, so longer bonds may be left out.", "The remaining notes are on the crystal's structure and ground state.", "r²SCAN puts Cu's and Ag's filled d levels too high, so such a compound's gap is typically 0.6 to 1.1 eV too narrow, and can close."], "caution": "Some of these results are doubtful; see the notes after them.", "structure": {"cell": {"a": 8.221, "b": 8.182, "c": 6.846, "beta": 125.95}, "sites": [["Cu", "4b", 0, 0.2374, 0], ["Mg", "2a", 0.4959, 0, 0.4671], ["Si", "2a", 0.9797, 0, 0.4823], ["Te", "2a", 0.3571, 0, 0.7535], ["Se", "2a", 0.885, 0, 0.7397], ["Se", "4b", 0.3611, 0.2746, 0.2292]], "relaxed_in": "r²SCAN", "starting_structure": "a calculated one from the Open Quantum Materials Database"}, "values": {"host_band_gap_eV": 2.27, "stable_charges": [2, 1, 0], "further_charges_may_be_stable": true, "transition_levels": [{"charges": "+2/+1", "above_valence_band_eV": 0.52, "below_conduction_band_eV": 1.76}, {"charges": "+1/0", "above_valence_band_eV": 0.67, "below_conduction_band_eV": 1.6}]}, "ground_state": {"method": "r²SCAN", "program": "our DFT code", "energy_above_hull_meV_per_atom": 49, "magnetic_order": "none"}, "notes_on_the_results": {"notes": ["VASP then ran DD-RSH-CAM on three of the defect's structures and on the perfect cell, with the atoms held. Those are the states that were stable in r²SCAN or might become so, and the hybrid hasn't tested any other charge. The valence-band top is the perfect cell's highest level, moved by r²SCAN's step from its k-point to the true top, and the gap of 2.3 eV is DD-RSH-CAM's by our DFT code. These values leave out spin–orbit coupling, which narrows the ground state's gap by 0.04 eV. DD-RSH-CAM's share of exact exchange falls from 100% at short range to 13% at long range, which is the inverse of the crystal's electronic permittivity, and is half way between at 0.4 Å. In our tests DD-RSH-CAM gives Cu₂O its measured gap, but makes those of CuCl, CuBr and CuI 0.5 to 0.8 eV too wide.", "As the Fermi level rises through the gap, the defect's charge goes from +2 to +1, then 0. (+2/+1) lies 0.52 eV above the valence-band top and 1.76 eV below the conduction-band bottom. (+1/0) lies 0.67 eV above the valence-band top and 1.60 eV below the conduction-band bottom. No negative state was found to be stable in the gap.", "Counting from the valence-band top, the study from r²SCAN's energies, in HSE06's gap of 1.8 eV, has (+2/+1) at 0.17 eV; (+1/0) at 0.42 eV. That puts (+2/+1) 1.61 eV and (+1/0) 1.36 eV below HSE06's conduction-band bottom.", "At a charge of +2, one Mg atom nearby moves 1.0 Å away from the site, and then has 3 Se at 2.56 Å and 2 Cu at 2.99 to 3.08 Å. At a charge of +1, with one unpaired electron and 40% of the atoms' spin on one Si, one Mg atom nearby moves 1.1 Å away from the site, and then has 3 Se at 2.57 Å and 2 Cu at 2.95 to 3.00 Å. At a charge of 0, its nearest Si (at first 2.51 Å away) moves about 0.4 Å inwards, its 2 nearest Cu (at first 2.55 Å away) move about 0.5 Å outwards, and its nearest Mg (at first 2.79 Å away) moves about 0.65 Å inwards.", "No run was made at a negative charge, since the search stops where PBEsol shows no level of the defect's own for more electrons, so such a state isn't ruled out. Not every starting structure settled in the search for a distortion that traps an electron at a charge of +2, so a lower state at a charge of +1 may have been missed.", "The charge +1 is stable by only 0.08 eV, which is within this method's error, so it may not be stable at all."]}, "run_times": {"this_property": ["Our DFT code, r²SCAN DFPT permittivity and Born charges with their ground state (8 atoms, 128 k-points, 432-point k-mesh for the density and further k-points of its own for the field's response): 2.2 min on 16 vCPUs (Intel Xeon).", "Our DFT code, RPA@r²SCAN dielectric matrix at one q-point with its ground state (8 atoms, 4 k-points, 778 empty bands, 150 eV screening cutoff): 23 s on 16 vCPUs (AMD EPYC).", "Our DFT code, DD-RSH-CAM single point (8 atoms, 75 k-points): 1.9 min on 16 vCPUs (AMD EPYC).", "Our DFT code, DD-RSH-CAM's screened stand-in single point with band energies (8 atoms, 75 k-points, bands at 4 k-points): 2.5 min on 16 vCPUs (AMD EPYC).", "Our DFT code, r²SCAN single point (8 atoms, 60 k-points): 10 s on 4 vCPUs (AMD EPYC).", "Our DFT code, HSE06 single point with band energies (8 atoms, 75 k-points, bands at 4 k-points): 1.7 min on 16 vCPUs (AMD EPYC).", "Our DFT code, r²SCAN single point with band energies (8 atoms, 5×5×5 k-mesh, bands at 4 k-points): 16 s on 4 vCPUs (AMD EPYC).", "Our DFT code, r²SCAN DFPT Γ-point phonons, permittivity and Born charges with their ground state (8 atoms, 128 k-points, 432-point k-mesh for the density and further k-points of its own for the field's response): 2.3 min on 16 vCPUs (AMD EPYC).", "pydefect, finite-size charge corrections, 14 runs: 2 to 4 s each on 4 vCPUs, summing to 30 s.", "Its runs, timed or not, include those on the perfect crystal, and the semilocal search for the defect's structures."]}}